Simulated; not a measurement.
{"formula": "Lu3Ni5O12", "space_group": "Ia-3d", "property": "refractive index and optical absorption", "method": {"name": "r²SCAN+U by independent particles, moved to HSE06's gap, without excitons, local fields, phonons or spin–orbit coupling", "program": "dft", "known_error": "We have no test on magnets, and in our tests on 54 other crystals with direct gaps over 1.2 eV, it missed the refractive index measured below the gap by 3% on average."}, "notes": ["r²SCAN puts lutetium's filled 4f level too high, so it may form the valence top here or mix into it, where a real crystal's doesn't.", "HSE06 can hold up moments and open a false gap in a compound that is really a metal, as many with one d electron or a mixed valence are.", "The onsets share the error of HSE06's gap. In our tests on 44 magnetic insulators of 3d metals, HSE06 missed the measured gap, mostly an edge of absorption, by 0.7 eV on average, and was usually too wide.", "Coordinates of k are in the reciprocal axes of the conventional cell.", "The remaining notes are on the crystal's structure and ground state.", "In our tests on oxides of divalent Mn or Ni, the gap in r²SCAN with a U was mostly too narrow, by up to 1.8 eV.", "r²SCAN+U can choose the wrong magnetic order, or give one to a crystal that really has none."], "caution": "Some of these results are doubtful; see the notes after them.", "values": {"refractive_index_at_long_wavelengths": 2.52, "electronic_permittivity": 6.34, "refractive_index_at_589_nm": 3.12, "abbe_number": null, "onset_of_direct_absorption_at_1_per_μm_eV": 1.86, "onset_above_band_gap_eV": 0.07, "onset_of_direct_absorption_at_10_per_μm_eV": 2.09, "direct_absorption_at_589_nm_per_μm": 12, "efficiency_of_an_ideal_solar_cell_0.5_μm_thick_by_direct_absorption_percent": 23.4}, "structure": {"cell": {"a": 12.072}, "sites": [["Lu", "24c", 0.125, 0, 0.25], ["Ni", "16a", 0, 0, 0], ["Ni", "24d", 0.375, 0, 0.25], ["O", "96h", 0.0256, 0.0568, 0.6497]], "relaxed_in": "r²SCAN+U (U = 2.4 eV on Ni)", "starting_structure": "a calculated one from the Alexandria database"}, "ground_state": {"method": "r²SCAN+U", "program": "dft", "energy_above_hull_meV_per_atom": 116, "magnetic_order": "antiferromagnetic", "kind_of_order_is_decided_in_this_method": false}, "notes_on_the_results": {"notes": ["Every transition is moved up by 1.24 eV, which makes the least direct gap 1.86 eV, as in HSE06. The band gap in HSE06 is 1.79 eV, and without phonons nothing is absorbed between the two.", "The transition across r²SCAN+U's least direct gap, at a point near k = (0.6, 0.27, 0.07), is forbidden or nearly so: its Kane energy 2|p|²/m is under 0.01 eV. No transition at that point up to 3.0 eV higher has a mean Kane energy of 1 eV.", "Some polarisation reaches 1 per μm at 1.86 eV, and at 2.02 eV all of them do, a spread of 0.17 eV.", "Up to 9 eV, the mean ε₂, smoothed by 0.1 eV, has peaks of 2.1 at 2.1 eV, 6.9 at 3.1 eV and 4.9 at 4.8 eV.", "Light of 589 nm lies above the direct gap, so the index there is the real part of a complex one, which we haven't tested and which can change fast with the wavelength. The mean index rises by 0.4086 from 656 to 486 nm, for an Abbe number of 5.1, which doesn't count, since the crystal absorbs at or near those wavelengths.", "Sunlight (AM1.5G) offers 19.8 mA/cm² above the band gap of 1.79 eV, of which a film 500 nm thick on a mirror, with no reflection at its front, absorbs 17.1 by direct transitions. With only the radiative loss of a perfect absorber with that gap, a film's efficiency would be 23.4%. That is as uncertain as the absorption near the edge.", "The shift exceeds the gap that it corrects, so the strength of the absorption near the edge is uncertain. Where that absorption is strong, the index is uncertain too, even at long wavelengths. In a magnet one shift for all transitions is crude, and those within an ion's own shell, which colour many such crystals, are missing. Its magnetic order, with its orbitals, has less symmetry than the given structure, and so adds to any difference between polarisations. Domains, or warmth, would average that part out.", "The order of its spins splits polarisations that the given structure makes alike, so the spread of the onsets is unsure, and the birefringence may owe something to that order.", "The remaining notes are on the crystal's structure and ground state.", "The magnetic order is undecided, since the order that was lowest in rougher runs has no final run on this structure.", "The pattern of the opposed spins is in doubt, since the order that was lowest in rougher runs seems to lack a change of structure by which the ground state gained.", "In its magnetic order, a distortion strains the crystal by up to 0.2% and shifts atoms by up to 0.09 Å, which is averaged out in the structure that is given."]}, "run_times": {"this_property": ["HSE06 single point with band energies (80 atoms, 4 k-points, bands at 3 k-points, spin-polarised): 2.3 min on 32 vCPUs (AMD EPYC).", "r²SCAN+U single point with independent-particle optics (80 atoms, 45 k-points, 838 bands, k·p interpolation between the k-points, spin-polarised): 6.6 min on 16 vCPUs (AMD EPYC).", "r²SCAN+U single point with independent-particle optics (80 atoms, 45 k-points, 1 k-point for the optics, 257 empty bands, spin-polarised): 12 min on 16 vCPUs (AMD EPYC).", "Together these used 6.2 vCPU-hours."]}}